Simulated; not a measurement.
{"formula": "YbB4", "space_group": "P4/mbm", "property": "a calculation that gave no result", "of": {"calculation": "a search for hops in a learned potential", "settings": {"ion": "B", "by": "interstitial"}}, "method": {"name": "a search for hops in a learned potential, for the crystal as relaxed in r²SCAN", "program": "UPET 0.3.1, and the DFT code"}, "notes": ["The remaining notes are on the crystal's structure and ground state.", "r²SCAN binds trivalent Yb too weakly, by about 0.6 eV for each Yb atom beyond its usual error, and divalent YbCl₂ by 0.4, in our tests against measurement. It also puts Yb's filled 4f levels too high, which narrows the gap of a compound of divalent Yb or closes it."], "caution": "The crystal's structure or ground state is in some doubt; see the notes after the results.", "structure": {"cell": {"a": 7.084, "c": 4.006}, "sites": [["Yb", "4g", 0.1847, 0.6847, 0], ["B", "4e", 0, 0, 0.203], ["B", "4h", 0.4134, 0.9134, 0.5], ["B", "8j", 0.0372, 0.1762, 0.5]], "relaxed_in": "r²SCAN", "starting_structure": "a calculated one from the Materials Project"}, "ground_state": {"method": "r²SCAN", "program": "dft", "energy_above_hull_meV_per_atom": 0, "magnetic_order": "antiferromagnetic", "kind_of_order_is_decided_in_this_method": false}, "notes_on_the_results": {"notes": ["No barrier is given for interstitial B, since the search in the learned potential failed to reach the saddle of a hop that may decide the barrier. So DFT had no sound path to calculate. The search ran in the learned potential PET-OMat, in a supercell of 80 atoms that repeats every 10.0 Å, with the crystal's lattice held. The interstitial and its saddles were then relaxed again in a cell of 320 atoms (14.2 Å), whose energies are given. The interstitial is a pair of B atoms 1.60 Å apart that share one B2 site. Energies are counted from the interstitial's lowest form. The lowest hops are one in which 3 atoms move together, by 3.00, 0.80 and 0.80 Å, with its saddle at 1.14 eV; one in which 3 atoms move together, by 2.41, 0.80 and 0.80 Å, at 1.15 eV; one in which 4 atoms move, but not in step, by 4.27, 1.94, 0.80 and 0.80 Å, at 2.52 eV; one in which 3 atoms move, but not in step, by 4.20, 0.80 and 0.80 Å, at 2.52 eV; one in which 4 atoms move together, by 3.00, 3.00, 0.80 and 0.80 Å, at 2.72 eV. Of 40 candidate hops, 12 were followed to a saddle, and 4 of those proved to be several hops in a row. The search dropped 3 of the 40 beforehand, for lying over about 5 eV halfway or for sliding to another resting place. As the potential relaxes them, without DFT, the hops that it followed to a saddle cross the crystal along c at 1.14 eV, which is at best an upper limit. That figure doesn't count as a value. Halfway along, and roughly relaxed by the potential in the smaller cell, one hop whose saddle wasn't reached lies at 1.77 eV. The search broke down there, so that is no result. Its band had its highest image at 36.43 eV when given up, which is no result either. Every barrier, place, length and energy here, but the perfect crystal's, comes from structures that the learned potential relaxed and DFT didn't. Fixed settings of the search for hops, unless a run says otherwise: BFGS relaxes the defect's forms to 0.015 eV/Å or for 150 steps, whichever comes first. Each hop is first relaxed halfway along, in up to 5 of the roomiest ways past the atoms in between. Only hops that may bear on a barrier, and a few more, get a band, by one of those ways. Another way gets one only if its middle lies below that band's top, so a lower way can be missed. A band starts with 5 to 9 images between its ends, and has springs of 1 eV/Å² and the improved tangent. FIRE moves it to 0.3 eV/Å or for 25 steps, and then, with its top image climbing and looser limits for the others, to 0.04 eV/Å or for 80 steps. A band that passes a resting place is split there. A top image that hasn't settled is then moved on its own, by BFGS. A hop is given up if its ends relax to other places, if over 0.12 eV/Å is left on its top image, or if an atom jumps over 2.2 Å between images. In a larger cell BFGS relaxes each form and saddle to 0.01 eV/Å or for 110 steps, with a saddle kept from moving along its unstable mode, or along its band if none is found. It counts as lost there if its fastest atom's distance to one of its 4 nearest neighbours changes by over 0.3 Å. Any band still running 120 minutes into the search is stopped, and so is any relaxation at 180 minutes. Fixed settings of the denser bands in PET-OMat: up to 12 hops that still have no saddle, and may decide the easiest path or the barrier that was asked for, get such bands from two starts, and keep the lower. Those have 7 to 35 images between their ends, whatever number the run has set, and springs of 5 eV/Å². FIRE moves them whole for up to 250 steps, and only then do their top images climb, by BFGS. They are given up 220 minutes into the search, and in this potential the search's other two limits on time are 180 minutes longer than usual. Within one search, any second potential only recalculates the energies, with no atom moved, and its figures aren't given here.", "The remaining notes are on the crystal's structure and ground state.", "The magnetic order is undecided, since the lowest states are too close to rank with confidence. DFT often gives a metal weak moments that the real one lacks, so this one's may not be real.", "Spin–orbit coupling takes the ground state's density of states at the Fermi level from 0.47 to 0.77 per eV per atom. So large a change may come from a sharp peak, and is then unreliable.", "Spin–orbit coupling takes the ground state's largest spin moment from 0.26 to 0.15 μB."]}, "run_times": {"this_calculation": ["The learned potential PET-OMat, relaxations and nudged elastic bands for an interstitial's hops, then single points of the smaller cell in MACE-MPA-0 (81 atoms, at least 12 paths, minima and saddles relaxed again with 321 atoms): 4.2 h on 16 vCPUs (AMD EPYC)."]}}